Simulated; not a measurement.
{"formula": "CaSmCuO3Cl", "space_group": "P4/nmm", "property": "phonon spectrum", "method": {"name": "harmonic phonons by finite displacements in r²SCAN", "program": "Our DFT code for the forces and phonopy 4.13 for the interpolation, with our own scripts for the force constants and sums", "known_error": "In our tests of r²SCAN on magnetic insulators, mostly with a U, the highest optical frequency at Γ, without any longitudinal shift, was typically 1% from the measured one and at worst 35% (17 crystals), and the entropy, which lacks the spins' part, up to 22% too low (4)."}, "notes": ["The force constants are from frozen waves at 6 distinct wavevectors, on a superlattice that is at least 7 Å across.", "Its magnetic state has less symmetry than its space group, as has any distortion that comes with it, which can split modes, and where it makes two kinds of one named point, the softer is listed.", "The LO–TO splitting is from Born charges and ε∞ found by perturbation theory in our DFT code with PBEsol+U, on the crystal as relaxed in PBEsol+U, with a U of 7 eV on Cu, so the longitudinal modes and the highest frequency are less sure than the rest.", "The optical frequencies at Γ are without the shift of the longitudinal modes.", "On a superlattice under 10 Å across the displacements may be off by 5% or more, since it has few of the long waves on which they rest.", "The sums over the modes are given whether or not the crystal survives to each temperature, and leave out anharmonicity, thermal expansion and the spins' part.", "The sums also lack the part of the 4f electrons that are held in the core.", "An instability between the calculated wavevectors could be missed, as could a weak one to a uniform strain.", "The Debye temperature is that of a Debye spectrum with the same mean frequency, and can lie far from the usual one, which rests on the sound waves.", "The dispersion's lines are in the reciprocal axes of the conventional cell, and run from Γ up to the wave that doubles the primitive cell. A point with * is interpolated, which is least sure for the lowest branches, and can make a real mode imaginary. At ζ = 0 the longitudinal modes have their shift for that direction. On a superlattice under 10 Å across, a low mode with * can be off by half or more, as one was in our test of HfVGe. The moments make some equivalent directions unlike. Each line is only one of those, and its indices don't say which.", "Our tests of these vibrations against measurement had no crystal with a partly filled 4f shell in the core.", "The remaining notes are on the crystal's structure and ground state.", "Sm is calculated as trivalent, with its 4f electrons held in the core, so their moment and levels are left out. Its PAW file is pslibrary's, regenerated with an added f projector that was set by agreement with VASP.", "Sm's empty 4f level may really lie below the conduction band, and narrow the gap.", "r²SCAN can choose the wrong magnetic order, or give one to a crystal that really has none."], "caution": "The crystal's structure or ground state is in some doubt; see the notes after the results.", "structure": {"origin_choice": 2, "cell": {"a": 3.884, "c": 13.522}, "sites": [["Ca", "2c", 0.25, 0.25, 0.3367], ["Sm", "2c", 0.25, 0.25, 0.0894], ["Cu", "2c", 0.25, 0.25, 0.7778], ["O", "2a", 0.75, 0.25, 0], ["O", "4f", 0.75, 0.25, 0.2244], ["Cl", "2c", 0.25, 0.25, 0.5764]], "relaxed_in": "r²SCAN", "starting_structure": "a calculated one from the Materials Project"}, "values": {"has_imaginary_modes": false, "highest_frequency_cm-1": 625, "optical_frequencies_at_gamma_cm-1": [62, 62, 63, 63, 104, 114, 114, 120, 121, 121, 154, 154, 164, 172, 178, 178, 181, 181, 202, 215, 229, 253, 265, 315, 315, 322, 322, 340, 374, 374, 382, 426, 535, 535, 558, 574, 574, 574, 574], "highest_longitudinal_frequency_at_gamma_cm-1": 625, "frequencies_at_zone_boundary_cm-1": {"Z": [24, 24, 31, 42, 42, 77, 77, 90, 109, 109, 124, 124, 141, 153, 153, 166, 179, 179, 181, 181, 184, 202, 210, 253, 259, 269, 315, 315, 322, 322, 374, 374, 382, 427, 427, 535, 535, 574, 574, 574, 574, 581], "M": [39, 39, 97, 97, 127, 127, 128, 128, 169, 169, 171, 171, 174, 174, 180, 180, 181, 181, 192, 192, 194, 194, 246, 246, 262, 262, 307, 307, 308, 308, 333, 333, 361, 361, 424, 424, 431, 431, 583, 583, 611, 611], "A": [39, 39, 104, 104, 118, 118, 128, 128, 171, 171, 173, 173, 175, 175, 180, 180, 181, 181, 190, 190, 192, 192, 247, 247, 261, 261, 307, 307, 308, 308, 333, 333, 361, 361, 424, 424, 431, 431, 583, 583, 611, 611], "R": [82, 82, 102, 102, 119, 119, 129, 129, 141, 141, 148, 148, 159, 159, 184, 184, 191, 191, 200, 200, 237, 237, 258, 258, 264, 264, 294, 294, 297, 297, 367, 367, 415, 415, 465, 465, 528, 528, 545, 545, 557, 557], "X": [88, 88, 102, 102, 118, 118, 129, 129, 134, 134, 148, 148, 168, 168, 179, 179, 191, 191, 198, 198, 243, 243, 255, 255, 262, 262, 295, 295, 297, 297, 367, 367, 415, 415, 465, 465, 528, 528, 545, 545, 557, 557]}, "dispersion_cm-1": {"(ζ, 0, 0)": {"ζ = 0": [0, 0, 0, 62, 63, 63, 66, 104, 114, 115, 120, 121, 121, 154, 154, 164, 172, 178, 181, 181, 200, 202, 215, 229, 253, 265, 315, 322, 322, 340, 351, 374, 382, 417, 426, 535, 535, 558, 574, 574, 574, 625], "ζ = 1/4*": [45, 74, 83, 90, 103, 110, 116, 117, 124, 134, 135, 146, 154, 154, 168, 178, 179, 180, 189, 205, 208, 212, 223, 225, 248, 261, 303, 308, 311, 332, 360, 366, 382, 402, 482, 494, 517, 542, 566, 566, 578, 592], "ζ = 1/2": [88, 88, 102, 102, 118, 118, 129, 129, 134, 134, 148, 148, 168, 168, 179, 179, 191, 191, 198, 198, 243, 243, 255, 255, 262, 262, 295, 295, 297, 297, 367, 367, 415, 415, 465, 465, 528, 528, 545, 545, 557, 557]}, "(ζ, ζ, 0)": {"ζ = 0": [0, 0, 0, 62, 63, 63, 66, 104, 114, 115, 120, 121, 121, 154, 154, 164, 172, 178, 181, 181, 200, 202, 215, 229, 253, 265, 315, 322, 322, 340, 351, 374, 382, 417, 426, 535, 535, 558, 574, 574, 574, 625], "ζ = 1/4*": [55, 65, 102, 112, 120, 125, 125, 134, 140, 152, 154, 154, 158, 168, 170, 186, 190, 197, 199, 207, 207, 228, 228, 235, 236, 261, 273, 274, 288, 312, 340, 393, 396, 401, 452, 453, 505, 505, 545, 576, 598, 608], "ζ = 1/2": [39, 39, 97, 97, 127, 127, 128, 128, 169, 169, 171, 171, 174, 174, 180, 180, 181, 181, 192, 192, 194, 194, 246, 246, 262, 262, 307, 307, 308, 308, 333, 333, 361, 361, 424, 424, 431, 431, 583, 583, 611, 611]}, "(0, 0, ζ)": {"ζ = 0": [0, 0, 0, 62, 62, 63, 63, 104, 114, 114, 121, 121, 137, 154, 154, 170, 172, 178, 178, 181, 181, 202, 215, 253, 262, 265, 315, 315, 322, 322, 374, 374, 382, 426, 427, 535, 535, 574, 574, 574, 574, 578], "ζ = 1/4*": [15, 15, 21, 50, 50, 73, 73, 97, 111, 111, 123, 123, 139, 153, 153, 167, 178, 178, 179, 181, 181, 202, 213, 253, 260, 267, 315, 315, 322, 322, 374, 374, 382, 426, 427, 535, 535, 574, 574, 574, 574, 580], "ζ = 1/2": [24, 24, 31, 42, 42, 77, 77, 90, 109, 109, 124, 124, 141, 153, 153, 166, 179, 179, 181, 181, 184, 202, 210, 253, 259, 269, 315, 315, 322, 322, 374, 374, 382, 427, 427, 535, 535, 574, 574, 574, 574, 581]}}, "density_of_states": {"bin_width_cm-1": 40, "percent_of_modes": [1, 4, 9, 16, 17, 9, 8, 8, 2, 7, 4, 3, 3, 4, 6, 2]}, "mean_frequency_cm-1": 267, "mean_frequency_by_element_cm-1": {"Ca": 184, "Sm": 143, "Cu": 222, "O": 389, "Cl": 153}, "debye_temperature_of_the_mean_frequency_K": 512, "widest_gap_cm-1": 0, "zero_point_energy_meV_per_atom": 49.6, "vibrational_free_energy_meV_per_atom": {"50 K": 49, "100 K": 47, "200 K": 35, "298 K": 13, "600 K": -92, "1000 K": -290}, "vibrational_entropy_J_per_K_mol_atoms": {"50 K": 1.7, "100 K": 6.8, "200 K": 17.0, "298 K": 25.0, "600 K": 40.9, "1000 K": 53.3}, "isochoric_heat_capacity_J_per_K_mol_atoms": {"50 K": 4.1, "100 K": 11.0, "200 K": 18.2, "298 K": 21.2, "600 K": 23.9, "1000 K": 24.5}, "isochoric_specific_heat_at_298_K_J_per_g_K": 0.441, "mean_on_site_force_constant_N_per_m": {"Ca": 87, "Sm": 233, "Cu": 226, "O": 161, "Cl": 54}, "rms_displacement_along_one_axis_at_298_K_Å": {"Ca": 0.093, "Sm": 0.077, "Cu": 0.073, "O": 0.094, "Cl": 0.112}, "rms_displacement_along_one_axis_at_0_K_Å": {"Ca": 0.051, "Sm": 0.032, "Cu": 0.039, "O": 0.059, "Cl": 0.059}, "rms_displacement_by_axis_at_298_K_Å": {"Ca": {"c": 0.102, "perpendicular to c": 0.088}, "Sm": {"c": 0.09, "perpendicular to c": 0.071}, "Cu": {"c": 0.093, "perpendicular to c": 0.06}, "O": {"c": 0.114, "perpendicular to c": 0.083}, "Cl": {"c": 0.107, "perpendicular to c": 0.114}}}, "ground_state": {"method": "r²SCAN", "program": "our DFT code", "energy_above_hull_meV_per_atom": 0, "magnetic_order_without_4f_moments": "antiferromagnetic"}, "notes_on_the_results": {"notes": ["The zone's boundary is listed only where a wave doubles the cell. The softest mode there has 63% of its kinetic energy on Sm, 15% on Cu and 14% on O, and moves the atoms mostly perpendicular to c.", "The spectrum has no gap wider than 6 cm⁻¹.", "The forces are those of its calculated antiferromagnetic order at 0 K.", "The remaining notes are on the crystal's structure and ground state.", "Without a U, the gap in r²SCAN of a compound with moments on an open d shell can be several times too narrow."]}, "run_times": {"this_property": ["Our DFT code, r²SCAN single point, 58 runs (spin-polarised): from 26 s (28 atoms, 128 k-points) to 6.3 min (56 atoms, 64 k-points) on 16 vCPUs, summing to 2.4 h.", "Our DFT code, PBEsol+U single point, 2 runs (28 atoms, 32 k-points, spin-polarised): 55 to 79 s each on 4 vCPUs (AMD EPYC).", "Our DFT code, PBEsol+U single point, 2 runs (28 atoms, spin-polarised): 35 s (100 k-points) and 50 s (128 k-points) on 16 vCPUs (AMD EPYC).", "Our DFT code, PBEsol+U search for the lowest filling of the orbitals (28 atoms, 8 k-points, spin-polarised, light settings): 38 s on 4 vCPUs (AMD EPYC).", "Our DFT code, PBEsol+U relaxation (28 atoms, 64 k-points, spin-polarised, 11 steps): 4.0 min on 16 vCPUs (AMD EPYC).", "Our DFT code, PBEsol+U single point with band energies, 3 runs (28 atoms, 100 k-points, spin-polarised): from 38 s (bands at 14 k-points) to 66 s (bands at 96 k-points) on 16 vCPUs (AMD EPYC), summing to 2.4 min.", "Our DFT code, PBEsol+U DFPT permittivity and Born charges with their ground state (28 atoms, 64 k-points, 384-point k-mesh for the field's response in a reduced basis, spin-polarised): 21 min on 32 vCPUs (Intel Xeon).", "phonopy, phonon spectrum and thermal properties from given force constants (14 atoms): 3 s on 4 vCPUs (AMD EPYC).", "phonopy, phonon density of states from given force constants (14 atoms): 2 s on 4 vCPUs (AMD EPYC).", "phonopy, phonon dispersion from given force constants (14 atoms): 2 s on 4 vCPUs (AMD EPYC).", "Together these used 51 vCPU-hours."]}}